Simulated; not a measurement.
{"formula": "LiPN2", "space_group": "I-42d", "property": "electronic permittivity and Born charges", "method": {"name": "HSE06 perturbation theory, with the ions held, on the structure from r²SCAN", "program": "our DFT code", "known_error": "In our tests of HSE06 on 19 crystals without moments, the electronic permittivity was typically 2% from the measured one, and at worst 35% too low."}, "notes": ["The indices and the reflectance, at normal incidence, hold well below the gap and above the vibrations, and the polarisability is by Clausius and Mossotti's relation. A single permittivity is a mean over directions, and the single index and the reflectance follow from the mean electronic permittivity. The principal indices are listed lowest first, and the birefringence is their spread.", "Tensors have x along a and y in the plane of a and b, and a Born tensor is that of the atom at its site's listed position, with a row for each direction of the field.", "The structure's stability wasn't tested in HSE06.", "The remaining notes are on the crystal's structure and ground state.", "The gap in r²SCAN is typically 20 to 30% too narrow, by our tests."], "structure": {"cell": {"a": 4.527, "c": 7.252}, "sites": [["Li", "4a", 0, 0, 0], ["P", "4b", 0, 0, 0.5], ["N", "8d", 0.3314, 0.25, 0.125]], "relaxed_in": "r²SCAN", "starting_structure": "a measured one from the Crystallography Open Database"}, "values": {"electronic_permittivity": 3.91, "refractive_index": 1.98, "principal_refractive_indices": [1.964, 1.964, 2.004], "birefringence": 0.04, "reflectance_below_the_gap": 0.108, "electronic_polarisability_Å3_per_formula_unit": 4.37, "electronic_permittivity_tensor": [[3.86, 0, 0], [0, 3.86, 0], [0, 0, 4.01]], "born_charges_e": [{"site": "Li", "mean": 1.07, "tensor": [[1.07, 0.04, 0], [-0.04, 1.07, 0], [0, 0, 1.05]]}, {"site": "P", "mean": 3.85, "tensor": [[3.79, -0.78, 0], [0.78, 3.79, 0], [0, 0, 3.97]]}, {"site": "N", "mean": -2.46, "tensor": [[-1.92, 0, 0], [0, -2.94, 0.96], [0, 0.96, -2.51]]}]}, "ground_state": {"method": "r²SCAN", "program": "our DFT code", "energy_above_hull_meV_per_atom": 0, "magnetic_order": "none"}, "repeats": [{"of": "the electrons' response", "report": ["VASP calculated the response to a field from finite fields in HSE06, on the structure from r²SCAN.", "Electronic permittivity ε∞, with the ions held: 3.85 in the plane of a and b and 4.01 along c, with a mean of 3.91. Well below the gap and above the vibrations, the mean gives a refractive index of 1.976, and the birefringence is 0.040, with the higher index for a field along c.", "Born charges in e, as means over directions: Li +1.07, P +3.83, N −2.45 (principal values −3.68, −1.92 and −1.75).", "VASP's response to a field is on a fixed k-mesh, and unlike our DFT code's has no test of its own error. We set its finite fields up to 2.5 times as strong as those from which VASP warns of tunnelling."]}], "run_times": {"this_property": ["Our DFT code, HSE06 single point (8 atoms, 32 k-points): 7 s on 16 vCPUs (AMD EPYC).", "Our DFT code, HSE06 DFPT permittivity and Born charges with their ground state (8 atoms, 32 k-points, further k-points of its own for the field's response): 13 s on 16 vCPUs (AMD EPYC).", "Together these used 5.3 vCPU-minutes."]}}